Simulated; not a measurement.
{"formula": "YScCTe", "space_group": "P6_3mc", "property": "Bader charges", "method": {"name": "r²SCAN, with Bader's analysis of the density", "program": "our DFT code", "known_error": "In our tests on over 100 crystals, our DFT code's and VASP's mean charges of an element differed by 0.01 e in the median, and by about 0.3 e at most, in perchlorates, where our DFT code's match a calculation with all the electrons."}, "notes": ["A Bader charge is not an oxidation state: in a salt it's usually smaller, and in an alloy it also counts how the atoms share the space.", "Our own script averages the atoms' charges, and gives any maximum of the density on a bond between two like atoms of a non-metal or metalloid to those atoms.", "Electrons between the atoms, as in an electride, count as an atom's unless the density has a maximum there.", "The values leave out spin–orbit coupling."], "values": {"mean_charges_e": {"Y": 1.79, "Sc": 1.71, "C": -2.25, "Te": -1.25}, "mean_basin_volumes_Å3": {"Y": 14.8, "Sc": 10.9, "C": 21.3, "Te": 34.4}}, "structure": {"cell": {"a": 3.729, "c": 13.519}, "sites": [["Y", "2b", "1/3", "2/3", 0], ["Sc", "2b", "1/3", "2/3", 0.3157], ["C", "2a", 0, 0, 0.4036], ["Te", "2b", "1/3", "2/3", 0.6665]], "relaxed_in": "r²SCAN", "starting_structure": "a calculated one from the Open Quantum Materials Database"}, "ground_state": {"method": "r²SCAN", "program": "our DFT code", "energy_above_hull_meV_per_atom": 63, "magnetic_order": "none"}, "run_times": {"this_property": ["Our DFT code, r²SCAN single point with Bader charges (8 atoms, 676 k-points): 23 s on 4 vCPUs (Intel Xeon)."]}}